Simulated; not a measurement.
{"formula": "Sc2SnS4", "space_group": "Cmcm", "property": "relaxed structure and formation energy", "method": {"name": "r²SCAN", "program": "dft", "known_error": "On compounds other than oxides and halides in our tests, it missed measured formation enthalpies by 0.06 eV per atom and volumes by 1.6% on average. Its competing phases and elements may have used any of our builds. Put on one zero, their energies agreed within 0.13 meV per atom in nine of ten, but about one magnetic run in fifty ended in another state."}, "notes": ["A learned potential took the relaxation's first steps, and DFT finished it. No distortion of lower symmetry was looked for, except any that an order of spins or orbitals brings, so the crystal may be unstable against one.", "The values with spin–orbit coupling rest on a further run, with no atom moved. All the others leave it out.", "The hull is built from a list of measured and predicted phases of these elements, in the same method. Most of those were relaxed by a learned potential and then loosely by DFT, which in a few left the potential's cell as it was.", "In our tests the cohesive energies of 22 transition metals missed by 0.4 eV per atom on average, and a compound carries its elements' errors in proportion.", "A label such as S1 counts that element's sites, in the structure's order.", "The formation energy is relative to hcp Sc (ferromagnetic in r²SCAN, unlike the real metal; the moments lower that metal by about 40 meV per Sc atom), grey Sn and orthorhombic S₈."], "values": {"formation_energy_eV_per_atom": -1.67, "energy_above_hull_meV_per_atom": 39, "cohesive_energy_eV_per_atom": 4.97, "band_gap_eV": 0.74, "gap_is_direct": false, "least_direct_gap_eV": 1.26, "density_g_per_cm3": 3.72, "volume_Å3_per_atom": 21.48, "magnetic_order": "none", "formation_energy_with_spin_orbit_eV_per_atom": -1.666, "band_gap_with_spin_orbit_eV": 0.74, "least_direct_gap_with_spin_orbit_eV": 1.25, "dimensions_of_bonding": 3, "is_polar": false, "nearest_neighbours_Å": {"Sc–S": 2.54, "Sn–S": 2.67}, "neighbours": {"Sc": "6 S (3 at 2.54, 1 at 2.60 and 2 at 2.68 Å) [ScS₆ octahedron, angles 86 to 95°]", "Sn": "6 S (2 at 2.67 and 4 at 3.13 Å, the nearest two 90° apart) [2 more S at 3.42 Å]", "S1": "4 Sc at 2.68 Å", "S2": "2 Sc at 2.60 Å and 2 Sn at 2.67 Å", "S3": "3 Sc at 2.54 Å and 2 Sn at 3.13 Å"}, "shortest_distances_of_other_pairs_Å": {"Sc–Sc": 3.71, "Sn–Sn": 3.76}, "lowest_mixture_of_other_formulas": [{"formula": "Sc2S3", "space_group": "Fddd", "share_of_atoms": 0.714, "formation_energy_eV_per_atom": -2.197, "structure_is_from": "the Materials Project"}, {"formula": "SnS", "space_group": "Pnma", "share_of_atoms": 0.286, "formation_energy_eV_per_atom": -0.488, "structure_is_from": "the Materials Project"}], "energy_above_that_mixture_meV_per_atom": 39}, "structure": {"cell": {"a": 3.758, "b": 12.43, "c": 12.878}, "sites": [["Sc", "8f", 0, 0.361, 0.0625], ["Sn", "4c", 0, 0.0921, 0.25], ["S", "4a", 0, 0, 0], ["S", "4c", 0, 0.4396, 0.25], ["S", "8f", 0, 0.2665, 0.6121]], "relaxed_in": "r²SCAN", "before_relaxation": {"source": "a calculated one from the Alexandria database", "space_group": "Cmcm", "cell": {"a": 3.764, "b": 12.457, "c": 12.898}, "sites": [["Sc", "8f", 0, 0.3614, 0.0626], ["Sn", "4c", 0, 0.0936, 0.25], ["S", "4a", 0, 0, 0], ["S", "4c", 0, 0.4387, 0.25], ["S", "8f", 0, 0.2666, 0.6126]]}}, "notes_on_the_results": {"notes": ["Through its 6 S, Sc shares edges with 5 Sc and 1 Sn, and corners with 3 Sc (Sc–S–Sc 136 to 180°) and 6 Sn. Through its 6 S, Sn shares faces with 2 Sn, edges with 2 Sc, and corners with 12 Sc.", "Another structure of this formula, one built by analogy in space group Pnma, lies 3 meV per atom below the crystal, which counts as a tie, and has nearly the same volume.", "No moments survive from a start with parallel spins.", "The band gap is indirect, from Γ to the zone-boundary point k = (0, 1, 0). The least direct gap lies at Γ. Here k is in the reciprocal axes of the conventional cell.", "At its size, the gap in r²SCAN is typically 20 to 40% too narrow, by our tests, and can be under half the real one."]}, "run_times": {"relaxation_and_ground_state": ["The learned potential PET-MAD, first guess at the structure, which DFT may not use (14 atoms): 18 s on 4 vCPUs (AMD EPYC).", "r²SCAN single point, 4 runs (14 atoms): from 8 s (48 k-points) to 23 s (192 k-points) on 4 vCPUs (AMD EPYC), summing to 65 s.", "r²SCAN relaxation (14 atoms, 80 k-points, 5 steps): 12 s on 16 vCPUs (AMD EPYC).", "r²SCAN single point with band energies (14 atoms, 80 k-points, bands at 118 k-points): 16 s on 16 vCPUs (AMD EPYC).", "r²SCAN single point with band energies (14 atoms, 80 k-points, bands at 16 k-points): 14 s on 4 vCPUs (AMD EPYC).", "r²SCAN+SOC single point with band energies (14 atoms, 48 k-points, bands at 9 k-points): 11 s on 16 vCPUs (AMD EPYC).", "Together these used 17 vCPU-minutes."]}}